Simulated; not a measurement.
{"formula": "Sr3Ni4Ge4", "space_group": "I-43m", "property": "optical response and colour of a metal", "method": {"name": "r²SCAN", "program": "dft", "known_error": "In our tests on 21 metals, its reflectance near 633 nm missed the measured one by 4 percentage points in the median, but by 19 to 28 in copper, TiN and AuAl₂, and in an earlier test by 38 in VN."}, "notes": ["The spectrum is that of independent particles, without local fields or spin–orbit coupling. The free electrons' damping isn't calculated, but taken as 0.1 eV. The transitions between bands are smeared by 0.1 eV, and their lifetimes, which would smooth peaks and dips, are left out.", "A reflectance is a flat surface's at normal incidence, and the colour is that of its mirror reflection in daylight. They and ε are means over polarisations. The film is free-standing and has that mean ε, and the sunlight is AM1.5G. The sphere is far smaller than the wavelength, and a value for a range is a mean over photon energy.", "These are the figures of the magnetic order that is given, and can change much with that order. The plasma energy and colour can be far off if the moments are false.", "The lowest plasmon is taken as the first energy at which ε₁ rises through zero with an ε₂ under 2, or under 5 if that zero is sharp. The strongest peak of energy loss can lie far higher. Over 8 eV ε₁ often grazes zero, so the plasmon can be many eV wide, and another zero could have counted. Its energy hasn't been tested against measurement."], "caution": "The crystal's structure or ground state is in some doubt; see the notes after the results.", "structure": {"cell": {"a": 7.488}, "sites": [["Sr", "6b", 0, 0.5, 0.5], ["Ni", "8c", 0.1274, 0.1274, 0.1274], ["Ge", "8c", 0.3108, 0.3108, 0.3108]], "relaxed_in": "r²SCAN", "starting_structure": "a calculated one from the Alexandria database"}, "values": {"unscreened_plasma_energy_of_free_electrons_eV": 2.54, "lowest_plasmon_eV": 13.95, "interband_onset_eV": null, "reflectance_percent": {"450 nm": 45, "550 nm": 49, "633 nm": 57, "650 nm": 58}, "permittivity_at_633_nm": {"ε1": -4.6, "ε2": 17}, "interband_ε2": {"0.5 eV": 40, "0.75 eV": 44, "1 eV": 28, "1.25 eV": 34, "1.5 eV": 24, "2 eV": 16, "3 eV": 9.0, "5 eV": 7.0}, "plasmonic_quality_−ε1/ε2_at_633_nm": 0.27, "colour_CIELAB": {"L*": 76, "a*": 4, "b*": 6, "C*": 7}, "sunlight_absorbed_by_an_opaque_piece_percent": 46, "daylight_through_a_10_nm_film_percent": 33, "absorption_of_a_small_sphere_in_water_um2_per_um3": {"400 to 700 nm": 21, "700 to 1350 nm": 5.3}, "mean_interband_ε2_from_800_to_2500_nm": 35}, "ground_state": {"method": "r²SCAN", "program": "dft", "energy_above_hull_meV_per_atom": 49, "magnetic_order": "ferromagnetic"}, "notes_on_the_results": {"notes": ["The mean ε₁ first rises through zero at 0.32 eV, but with an ε₂ of 40 that is too damped to count as a plasmon. The lowest zero that is sharp, or has little loss, is the plasmon at 13.95 eV.", "Up to 8 eV, the mean ε₂ of the transitions between bands has a local peak of 43 at 0.7 eV. It is already over 1 at 0.3 eV, the lowest energy that is looked at, so no onset is given. A clear window, in which it stays under 1 just above the plasmon, is looked for only where the plasmon lies under 5 eV.", "The absorption of a small sphere of it in water has no strong, clear peak between 0.5 and 5 eV, but rises to 66 μm² per μm³ by 5 eV. The sphere's plasmon needs ε₁ near −3.5 and a small ε₂.", "The remaining notes are on the crystal's structure and ground state.", "DFT often gives a metal weak moments that the real one lacks, so this one's may not be real."]}, "run_times": {"this_property": ["r²SCAN single point with independent-particle optics (11 atoms, 8×8×8 k-mesh, 177 bands, k·p interpolation between the k-points, spin-polarised): 6.5 min on 4 vCPUs (Intel Xeon)."]}}